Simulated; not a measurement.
{"title": "SiH₄(g) + H* → SiH₃* + H₂(g), at a surface Ge atom next to Ge on H-covered Si(001)-2×1", "sort": "exchange with a surface group", "process": "epitaxy on Si from the vapour, or its doping, pretreatment or contamination", "equation": "SiH₄(g) + H* → SiH₃* + H₂(g)", "surface": "H-covered Si(001)-2×1: rows of dimers, eight to a cell. Each dangling bond bears H. The site is the two atoms of one dimer (Ge and Ge), which each bear H. The step takes place at the first of those two atoms. In the equation, * marks a group on the surface.", "molecules": ["silane"], "series": [{"series": "exchange with a surface group, as the site's atoms change (reaction: SiH₄(g) + H* → SiH₃* + H₂(g); crystal: Si; face: (001)-2×1; cover of the other sites: H)", "what_changes": "the site's atoms", "here": "at a surface Ge atom next to Ge"}, {"series": "exchange with a surface group, as the reaction changes (crystal: Si; face: (001)-2×1; cover of the other sites: H; at a surface Ge atom next to Ge)", "what_changes": "the reaction", "here": "SiH₄(g) + H* → SiH₃* + H₂(g)"}], "method": {"slab": "The slab has 7 atomic layers, and was built at the bulk's r²SCAN+rVV10 lattice constants. Its lowest two layers are held, as is the underside's ending of H. The top's reconstruction and cover were chosen, and weren't tested against others. For this record DFT relaxed all but the 64 held atoms of the slab's 160 (Ge₂Si₁₁₀H₄₈), in a periodic cell of 15.37 by 15.37 Å at 90° (2.36 nm²) that is 30 Å high.", "dft": "Plane-wave PAW DFT in our DFT code, with a cutoff of 510 eV (around which the plane waves fade out), the single k-point (0.25, 0.25), Gaussian smearing of 0.02 eV and a dipole correction. Each gas is one molecule in a box, at the same cutoff. Structures were converged on r²SCAN+rVV10's own forces, to 0.03 eV/Å unless a doubt says otherwise, by our optimiser, in which a learned potential only chooses the next point. Each energy is then a single point with a search for lower electronic states, magnetic ones included. The values in HSE06-D3(BJ), rev-vdW-DF2, RPBE and ωB97M-V are such single points on r²SCAN+rVV10's structures, and not those methods' own minima or saddles. RPBE has no dispersion term, so can put a state that dispersion binds, as it does a large adsorbed molecule, far too high.", "search": "Paths were searched with the potential PET-MAD (PET-MAD-S 1.6, learned from r²SCAN without spin), with D3(BJ) added. From 2 choices of reacting atoms it relaxed 112 poses with the bonds half made, tried to climb from 22 of them to saddles, and drove the bonds from 10 other starts, and found 8 paths, repeats included. The choices were of these sorts: the two bonds swap partners; the molecule's Si atom gives one of its own H atoms to the leaving group, and takes the surface's. 4 of the lowest paths were then tried in DFT. The record gives one that runs downhill from the gas if there is one, and otherwise the lowest, preferring those without side reactions. Each saddle has a negative curvature in DFT, and was followed down on both sides. A lower path, or another reaction altogether, may exist. Any barrier between the gas and the path's start wasn't searched for in DFT.", "clusters": "A value “on a cluster” is the slab's in ωB97M-V, plus the named method's less ωB97M-V's on H14Ge2Si3, which is cut from each structure around the reacting atoms, with H on its 8 cut bonds. A gas is its own cluster. Those runs are our DFT code's, all-electron and scalar-relativistic, with the functionals in x2c-TZVPPall with added diffuse functions, and with no counterpoise correction. CCSD(T) is on restricted Hartree–Fock orbitals, with a frozen core and frozen natural orbitals, in x2c-TZVPPall, and MP2 adds the step to x2c-QZVPPall with diffuse functions, without extrapolating. Whatever the cluster leaves out, such as most of a molecule's binding by dispersion, stays the hybrid's. As a test of the cut, the change from r²SCAN+rVV10 to ωB97M-V in the barrier differs by 0.03 eV between cluster and slab, or 1% of that value.", "zero_point_terms": "They are harmonic, from the vibrations of 11 atoms at and around the reacting bonds, with all the others held. Each is for r²SCAN+rVV10's own states, and needn't suit a method whose value is between others.", "warnings": "The optimiser's points go through the program's interface for dynamics, which can warn of a trajectory's energy whenever the search jumps to an unrelated structure. A real change of electronic state at a given structure shows against its single point, and is then listed as a doubt."}, "known_errors": ["This sort of step hasn't been checked against measurements. Where 17 of our saddles' energies from the gas were set against experiments, mostly for small molecules on silicon and metals, r²SCAN+rVV10 was off by 0.38 eV on average (70% of their mean size), and too low in 16. On the same structures the error was 0.30 eV (55%) in rev-vdW-DF2, 0.28 eV (51%) in RPBE.", "In 94 random steps of this kind, a second search with two to four times the tries found a path more than 0.1 eV lower, or one with no barrier, in 6, where barriers averaged 1.0 eV. Six slower ones hadn't ended, and neither search can find a mechanism that wasn't among its routes.", "On our structures, mostly of non-metals, VASP's single points repeated 133 of r²SCAN+rVV10's barriers to 0.008 eV on average (1% of their mean size), and 159 reaction energies to 0.012 eV (1%). A finer k-mesh moved such values by under 0.01 eV on average (under 1%), and by 0.17 eV at most.", "Energies are electronic ones, extrapolated to no smearing, with no zero-point, thermal or entropy terms and no spin–orbit coupling. They hold for this slab and coverage, and the slab's size wasn't varied for this case."], "reacting_bonds": {"site_and_mechanism": "the two bonds swap partners", "bonds_to_form": ["Si161–Ge11", "H162–H159"], "bonds_to_break": ["Si161–H162", "Ge11–H159"]}, "outcome": "One saddle was found on the path.", "values": [{"quantity": "barrier", "definition": "The energy of the saddle less that of the path's start.", "eV": {"r²SCAN+rVV10": 2.34, "CCSD(T) on a cluster": 2.74, "HSE06-D3(BJ)": 2.34, "rev-vdW-DF2": 2.27, "RPBE": 2.44, "ωB97M-V": 2.72}, "agreement": "The slab's 4 methods with dispersion span 0.45 eV, or 19% of r²SCAN+rVV10's value.", "zero_point_term_to_add_eV": {"r²SCAN+rVV10": -0.06}}, {"quantity": "saddle's energy from the gas", "definition": "The energy of the saddle less that of the reactants apart. It's negative where the saddle lies below the gas's level.", "eV": {"r²SCAN+rVV10": 2.15, "CCSD(T) on a cluster": 2.48, "HSE06-D3(BJ)": 2.04, "rev-vdW-DF2": 2.08, "RPBE": 2.62, "ωB97M-V": 2.46}, "agreement": "The slab's 4 methods with dispersion agree on the sign, and span 0.42 eV, or 20% of r²SCAN+rVV10's value. RPBE, without dispersion, has the same sign as r²SCAN+rVV10.", "zero_point_term_to_add_eV": {"r²SCAN+rVV10": -0.02}}, {"quantity": "reverse barrier", "definition": "The energy of the saddle less that of the path's end.", "eV": {"r²SCAN+rVV10": 2.46, "CCSD(T) on a cluster": 2.79, "HSE06-D3(BJ)": 2.47, "rev-vdW-DF2": 2.44, "RPBE": 2.73, "ωB97M-V": 2.73}, "agreement": "The slab's 4 methods with dispersion span 0.29 eV, or 12% of r²SCAN+rVV10's value.", "zero_point_term_to_add_eV": {"r²SCAN+rVV10": 0.05}}, {"quantity": "largest rise", "definition": "Each method's own largest rise from one state to a later one, between the reactants and the products, among the states that it calculated. In r²SCAN+rVV10 it's from the path's start to the saddle.", "eV": {"r²SCAN+rVV10": 2.34, "CCSD(T) on a cluster": 2.74, "HSE06-D3(BJ)": 2.34, "rev-vdW-DF2": 2.27, "RPBE": 2.62, "ωB97M-V": 2.72}, "agreement": "The slab's 4 methods with dispersion span 0.45 eV, or 19% of r²SCAN+rVV10's value.", "zero_point_term_to_add_eV": {"r²SCAN+rVV10": -0.06}}, {"quantity": "adsorption energy", "definition": "The energy of the path's start less that of the reactants apart. It's negative where the gas binds, before it reacts. Only places near the reacting sites were searched.", "eV": {"r²SCAN+rVV10": -0.19, "CCSD(T) on a cluster": -0.26, "HSE06-D3(BJ)": -0.29, "rev-vdW-DF2": -0.19, "RPBE": 0.19, "ωB97M-V": -0.26}, "agreement": "The slab's 4 methods with dispersion agree on the sign, and span 0.10 eV, or 53% of r²SCAN+rVV10's value. RPBE, without dispersion, has the opposite sign to r²SCAN+rVV10.", "zero_point_term_to_add_eV": {"r²SCAN+rVV10": 0.04}}, {"quantity": "reaction energy", "definition": "The energy of the products apart less that of the reactants apart. It's negative where the step releases energy. The surface after was relaxed from this path's end, and may not be in its lowest form.", "eV": {"r²SCAN+rVV10": -0.29, "CCSD(T) on a cluster": -0.28, "HSE06-D3(BJ)": -0.39, "rev-vdW-DF2": -0.33, "RPBE": -0.1, "ωB97M-V": -0.24}, "agreement": "The slab's 4 methods with dispersion agree on the sign, and span 0.15 eV, or 52% of r²SCAN+rVV10's value. RPBE, without dispersion, has the same sign as r²SCAN+rVV10.", "zero_point_term_to_add_eV": {"r²SCAN+rVV10": -0.09}}, {"quantity": "reaction energy before anything leaves", "definition": "The energy of the path's end less that of the reactants apart.", "eV": {"r²SCAN+rVV10": -0.3, "CCSD(T) on a cluster": -0.31, "HSE06-D3(BJ)": -0.43, "rev-vdW-DF2": -0.36, "RPBE": -0.11, "ωB97M-V": -0.27}, "agreement": "The slab's 4 methods with dispersion agree on the sign, and span 0.16 eV, or 53% of r²SCAN+rVV10's value. RPBE, without dispersion, has the same sign as r²SCAN+rVV10.", "zero_point_term_to_add_eV": {"r²SCAN+rVV10": -0.06}}, {"quantity": "desorption energy of what leaves", "definition": "The energy of the products apart less that of the path's end. It includes the surface's relaxation afterwards, and no barrier to it was searched for.", "eV": {"r²SCAN+rVV10": 0.02, "CCSD(T) on a cluster": 0.03, "HSE06-D3(BJ)": 0.04, "rev-vdW-DF2": 0.03, "RPBE": 0.01, "ωB97M-V": 0.03}, "agreement": "The slab's 4 methods with dispersion agree on the sign, and span 0.02 eV.", "zero_point_term_to_add_eV": {"r²SCAN+rVV10": -0.03}}], "rate_constants": {"about": "log₁₀ of rates in s⁻¹ over one saddle at one site, by harmonic transition-state theory. Each takes its method's energies, and r²SCAN+rVV10's quantum vibrations of the atoms that the zero-point terms cover, with those under 50 cm⁻¹ raised to that. The spread is that of the methods with dispersion. It isn't the whole error, since tunnelling, other paths, anharmonic motion and the other atoms' entropy are left out. None is given where a barrier is too low for the theory, or from a molecule that the method binds by under 3kT. They haven't been checked against measurements, and aren't rates of growth or etching.", "tables": [{"of": "From the gas over the saddle. It's for a free site and an ideal gas at 1 Torr, and holds while adsorbed molecules mostly desorb again. None is given where they would mostly fill the site.", "rates": [{"celsius": 400, "log10_per_second": {"r²SCAN+rVV10": -12.7, "CCSD(T) on a cluster": -15.2, "HSE06-D3(BJ)": -11.9, "rev-vdW-DF2": -12.2, "RPBE": -16.2, "ωB97M-V": -15.0}, "spread_in_decades": 3.3}, {"celsius": 600, "log10_per_second": {"r²SCAN+rVV10": -8.9, "CCSD(T) on a cluster": -10.8, "HSE06-D3(BJ)": -8.3, "rev-vdW-DF2": -8.5, "RPBE": -11.6, "ωB97M-V": -10.7}, "spread_in_decades": 2.5}, {"celsius": 800, "log10_per_second": {"r²SCAN+rVV10": -6.5, "CCSD(T) on a cluster": -8.0, "HSE06-D3(BJ)": -6.0, "rev-vdW-DF2": -6.1, "RPBE": -8.7, "ωB97M-V": -7.9}, "spread_in_decades": 2.0}, {"celsius": 1000, "log10_per_second": {"r²SCAN+rVV10": -4.8, "CCSD(T) on a cluster": -6.1, "HSE06-D3(BJ)": -4.4, "rev-vdW-DF2": -4.5, "RPBE": -6.6, "ωB97M-V": -6.0}, "spread_in_decades": 1.7}]}, {"of": "From the path's start over the saddle. The molecule can desorb instead, so this doesn't rank gases by how readily they react.", "rates": [{"celsius": 400, "log10_per_second": {"r²SCAN+rVV10": null, "CCSD(T) on a cluster": -8.1, "HSE06-D3(BJ)": -5.0, "rev-vdW-DF2": null, "RPBE": null, "ωB97M-V": -7.9}}, {"celsius": 600, "log10_per_second": {"r²SCAN+rVV10": null, "CCSD(T) on a cluster": null, "HSE06-D3(BJ)": -1.1, "rev-vdW-DF2": null, "RPBE": null, "ωB97M-V": null}}]}]}, "states": {"about": "All of these are r²SCAN+rVV10's, unless a key names another method. An atom's number is its place in the cell, and a bonded neighbour is any atom within about 1.3 times the sum of the covalent radii, which at a saddle can be a mere contact. Energies count from the surface before the step, with any arriving gas far away. An imaginary wavenumber is from DFT's curvature along a direction that the optimiser's model gave, so its size is a lower limit. Stiff vibrations are the harmonic ones above 1300 cm⁻¹, of the atoms around the reacting bonds alone. Bader's charges are left out where their basins were doubtful, and on a slab with covalent bonds between like atoms, where their signs can mislead. Löwdin's are on another scale, and are too positive by the electrons that their orbitals miss, as their mean shows. A slab's gap and edges are those of the whole thin slab at its k-points, surface states and underside included, so they aren't the material's own. Those points omit Γ, so they can overstate even the slab's gap, and serve only to compare states. Where a molecule has no bound empty level, its LUMO is a state of its box. The dipole is the whole cell's, and is positive where its positive end is on top.", "in_order": [{"state": "the surface before the step", "is": "a minimum", "lengths_Å": {"Ge11–H159": 1.54}, "stiff_vibrations_per_cm": [2061, 2067], "bonded_neighbours_Å": {"Ge11": "H159 1.54, Si23 2.39, Si27 2.39, Ge12 2.49", "H159": "Ge11 1.54"}, "loewdin_charges_e": {"Ge11": 0.05, "H159": -0.01, "mean of all atoms": 0.04}, "gap_eV": {"r²SCAN+rVV10": 1.99, "HSE06-D3(BJ)": 2.44}, "band_edges_from_the_vacuum_eV": {"r²SCAN+rVV10": {"highest_filled": -5.37, "lowest_empty": -3.38}, "HSE06-D3(BJ)": {"highest_filled": -5.62, "lowest_empty": -3.17}}, "dipole_e_Å": 0.21}, {"state": "the arriving gas", "is": "a molecule of SiH₄", "lengths_Å": {"Si161–H162": 1.48}, "stiff_vibrations_per_cm": [2237, 2242, 2243, 2244], "bonded_neighbours_Å": {"Si161": "H164 1.48, H163 1.48, H162 1.48, H165 1.48", "H162": "Si161 1.48"}, "loewdin_charges_e": {"Si161": 0.56, "H162": -0.08, "mean of all atoms": 0.05}, "homo_lumo_gap_eV": {"r²SCAN+rVV10": 8.81, "HSE06-D3(BJ)": 9.0}}, {"state": "the path's start", "is": "a minimum", "energy_eV": -0.19, "lengths_Å": {"Si161–Ge11": 4.2, "H162–H159": 3.21, "Si161–H162": 1.48, "Ge11–H159": 1.54}, "stiff_vibrations_per_cm": [2062, 2070, 2215, 2231, 2237, 2240], "bonded_neighbours_Å": {"Ge11": "H159 1.54, Si23 2.39, Si27 2.39, Ge12 2.49", "H159": "Ge11 1.54", "Si161": "H164 1.48, H163 1.48, H162 1.48, H165 1.48", "H162": "Si161 1.48"}, "loewdin_charges_e": {"Ge11": 0.06, "H159": -0.03, "Si161": 0.53, "H162": -0.07, "mean of all atoms": 0.04}, "gap_eV": {"r²SCAN+rVV10": 1.99, "HSE06-D3(BJ)": 2.44}, "dipole_e_Å": 0.22}, {"state": "the saddle", "is": "a saddle", "energy_eV": 2.15, "lengths_Å": {"Si161–Ge11": 2.73, "H162–H159": 1.11, "Si161–H162": 1.68, "Ge11–H159": 1.94}, "angles_deg": {"H162–Si161–Ge11": 84, "H159–Ge11–Si161": 37, "Si161–H162–H159": 69, "Ge11–H159–H162": 171}, "imaginary_wavenumber_per_cm": 1322, "stiff_vibrations_per_cm": [1508, 1675, 1931, 2058, 2197, 2231], "bonded_neighbours_Å": {"Ge11": "H159 1.94, Si23 2.40, Si27 2.41, Si161 2.73, Ge12 2.50", "H159": "Si161 1.65, Ge11 1.94", "Si161": "H164 1.48, H163 1.48, H165 1.52, H159 1.65, H162 1.68, Ge11 2.73", "H162": "Si161 1.68"}, "loewdin_charges_e": {"Ge11": -0.11, "H159": 0.12, "Si161": 0.66, "H162": -0.08, "mean of all atoms": 0.04}, "gap_eV": {"r²SCAN+rVV10": 1.97, "HSE06-D3(BJ)": 2.42}, "dipole_e_Å": 0.3}, {"state": "the path's end", "is": "a minimum", "energy_eV": -0.3, "lengths_Å": {"Si161–Ge11": 2.37, "H162–H159": 0.74, "Si161–H162": 4.25, "Ge11–H159": 5.03}, "stiff_vibrations_per_cm": [2058, 2204, 2216, 2219, 4419], "bonded_neighbours_Å": {"Ge11": "Si161 2.37, Si23 2.40, Si27 2.40, Ge12 2.50", "H159": "H162 0.74", "Si161": "H164 1.48, H163 1.48, H165 1.49, Ge11 2.37", "H162": "H159 0.74"}, "loewdin_charges_e": {"Ge11": -0.08, "H159": 0.03, "Si161": 0.44, "H162": 0.04, "mean of all atoms": 0.04}, "gap_eV": {"r²SCAN+rVV10": 1.99, "HSE06-D3(BJ)": 2.44}, "dipole_e_Å": 0.23}, {"state": "the surface after the step", "is": "a minimum", "lengths_Å": {"Si161–Ge11": 2.37}, "stiff_vibrations_per_cm": [2055, 2205, 2217, 2222], "bonded_neighbours_Å": {"Ge11": "Si161 2.37, Si27 2.40, Si23 2.40, Ge12 2.50", "Si161": "H163 1.48, H165 1.49, H164 1.49, Ge11 2.37"}, "loewdin_charges_e": {"Ge11": -0.08, "Si161": 0.44, "mean of all atoms": 0.04}, "gap_eV": {"r²SCAN+rVV10": 1.99, "HSE06-D3(BJ)": 2.44}, "band_edges_from_the_vacuum_eV": {"r²SCAN+rVV10": {"highest_filled": -5.36, "lowest_empty": -3.37}, "HSE06-D3(BJ)": {"highest_filled": -5.61, "lowest_empty": -3.17}}, "dipole_e_Å": 0.22}, {"state": "the leaving gas", "is": "a molecule of H₂", "lengths_Å": {"H162–H159": 0.74}, "stiff_vibrations_per_cm": [4430], "bonded_neighbours_Å": {"H159": "H162 0.74", "H162": "H159 0.74"}, "loewdin_charges_e": {"H159": 0.04, "H162": 0.04, "mean of all atoms": 0.04}, "homo_lumo_gap_eV": {"r²SCAN+rVV10": 10.91, "HSE06-D3(BJ)": 11.48}}]}, "structures": {"about": "Positions in Å of the reacting groups and the atoms that hold them, with the vacuum along +z. The slab is periodic in its plane, so two bonded atoms may be printed a cell apart. The minima and saddles are r²SCAN+rVV10's.", "the path's start": "Ge11 8.39 7.69 15.03; Ge12 10.87 7.69 15.02; Si23 7.79 5.74 13.78; Si27 7.79 9.64 13.77; H159 7.86 7.70 16.47; Si161 5.66 6.16 17.83; H162 6.78 5.48 18.51; H163 4.37 5.66 18.37; H164 5.76 7.62 18.04; H165 5.72 5.86 16.37", "the saddle": "Ge11 8.39 7.68 15.05; Ge12 10.90 7.69 15.03; Si23 7.80 5.75 13.76; Si27 7.80 9.63 13.76; H159 7.88 7.67 16.92; Si161 6.25 7.66 16.73; H162 7.43 7.67 17.93; H163 5.74 6.39 17.31; H164 5.77 8.97 17.25; H165 5.72 7.63 15.30", "the path's end": "Ge11 8.36 7.68 15.05; Ge12 10.85 7.69 15.02; Si23 7.80 5.74 13.76; Si27 7.79 9.63 13.77; H159 11.30 8.86 18.96; Si161 7.57 7.63 17.29; H162 10.91 8.88 19.59; H163 8.28 6.56 18.03; H164 7.82 8.93 17.95; H165 6.11 7.34 17.31"}, "run_times": ["relaxations with the learned potential PET-MAD and D3(BJ) (160 atoms): 35 s on 8 vCPUs (AMD EPYC).", "search for the step's paths with the learned potential PET-MAD and D3(BJ) (165 atoms): 5,277 s on 16 vCPUs (AMD EPYC).", "r²SCAN+rVV10 relaxation in our DFT code, with the learned potential PET-MAD choosing the steps, 5 runs (160 to 165 atoms): 49 to 172 s each on 16 vCPUs (AMD EPYC, Intel Xeon).", "r²SCAN+rVV10 single point in our DFT code, with a search for lower electronic states, 8 runs (160 to 165 atoms): 106 to 205 s each on 16 vCPUs (AMD EPYC, Intel Xeon).", "r²SCAN+rVV10 relaxation of a molecule in our DFT code, with the learned potential PET-MAD choosing the steps, 2 runs (2 to 5 atoms): 19 to 22 s each on 8 vCPUs (AMD EPYC, Intel Xeon).", "r²SCAN+rVV10 single point of a molecule in our DFT code, with a search for lower electronic states, 2 runs (2 to 5 atoms): 20 to 33 s each on 8 vCPUs (AMD EPYC, Intel Xeon).", "r²SCAN+rVV10 search for saddles and their ends in our DFT code, with the learned potential PET-MAD choosing the steps (165 atoms): 2,720 s on 16 vCPUs (Intel Xeon).", "rev-vdW-DF2 single point of a molecule in our DFT code, with a search for lower electronic states, 2 runs (2 to 5 atoms): 10 to 15 s each on 8 vCPUs (AMD EPYC, Intel Xeon).", "RPBE single point of a molecule in our DFT code, with a search for lower electronic states, 2 runs (2 to 5 atoms): 6 to 10 s each on 8 vCPUs (AMD EPYC, Intel Xeon).", "HSE06-D3(BJ) single point of a molecule in our DFT code, with a search for lower electronic states, 2 runs (2 to 5 atoms): 15 to 16 s each on 8 vCPUs (AMD EPYC, Intel Xeon).", "ωB97M-V single point of a molecule in our DFT code, with a search for lower electronic states, 2 runs (2 to 5 atoms): 37 to 52 s each on 8 vCPUs (AMD EPYC, Intel Xeon).", "rev-vdW-DF2 single point in our DFT code, with a search for lower electronic states (160 atoms): 78 s on 16 vCPUs (AMD EPYC).", "RPBE single point in our DFT code, with a search for lower electronic states (160 atoms): 54 s on 16 vCPUs (AMD EPYC).", "HSE06-D3(BJ) single point in our DFT code, with a search for lower electronic states (160 atoms): 23 s on one H200.", "ωB97M-V single point in our DFT code, with a search for lower electronic states (160 atoms): 78 s on one H200.", "rev-vdW-DF2 single points on 4 structures in our DFT code, with a search for lower electronic states (165 atoms): 410 s on 16 vCPUs (AMD EPYC).", "RPBE single points on 4 structures in our DFT code, with a search for lower electronic states (165 atoms): 277 s on 16 vCPUs (AMD EPYC).", "HSE06-D3(BJ) single points on 4 structures in our DFT code, with a search for lower electronic states (165 atoms): 113 s on one H200.", "ωB97M-V single points on 4 structures in our DFT code, with a search for lower electronic states (165 atoms): 313 s on one H200.", "r²SCAN+rVV10 force constants by finite differences in our DFT code, 5 runs (160 to 165 atoms): 587 to 1,405 s each on 16 vCPUs (AMD EPYC, Intel Xeon).", "r²SCAN+rVV10 force constants by finite differences in our DFT code, 2 runs (2 to 5 atoms): 37 to 48 s each on 8 vCPUs (AMD EPYC, Intel Xeon).", "single points of a molecule or a capped cluster in HSE06-D3(BJ), ωB97M-V, r²SCAN+rVV10, in a triple-zeta basis, in our DFT code, 7 runs (2 to 19 atoms): 3 to 14 s each on 8 vCPUs (AMD EPYC).", "CCSD(T) of a molecule or a capped cluster in a triple-zeta basis, with MP2 in a quadruple-zeta one, in our DFT code, 5 runs (14 to 19 atoms): 35 to 103 s each on 16 vCPUs (AMD EPYC, Intel Xeon).", "CCSD(T) of a molecule or a capped cluster in a triple-zeta basis, with MP2 in a quadruple-zeta one, in our DFT code, 2 runs (2 to 5 atoms): 4 s each on 8 vCPUs (AMD EPYC)."]}